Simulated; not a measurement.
{"formula": "Sc3MoC3", "space_group": "Cmcm", "property": "optical response and colour of a metal", "method": {"name": "r²SCAN", "program": "dft", "known_error": "In our tests on 21 metals, its reflectance near 633 nm missed the measured one by 4 percentage points in the median, but by 19 to 28 in copper, TiN and AuAl₂, and in an earlier test by 38 in VN."}, "notes": ["The spectrum is that of independent particles, without local fields or spin–orbit coupling. The free electrons' damping isn't calculated, but taken as 0.1 eV. The transitions between bands are smeared by 0.1 eV, and their lifetimes, which would smooth peaks and dips, are left out.", "A reflectance is a flat surface's at normal incidence, and the colour is that of its mirror reflection in daylight. They and ε are means over polarisations. The film is free-standing and has that mean ε, and the sunlight is AM1.5G. The sphere is far smaller than the wavelength, and a value for a range is a mean over photon energy. The dip is the lowest clear local minimum from 390 to 750 nm, and its place is only rough.", "The lowest plasmon is taken as the first energy at which ε₁ rises through zero with an ε₂ under 2, or under 5 if that zero is sharp. The strongest peak of energy loss can lie far higher. Over 8 eV ε₁ often grazes zero, so the plasmon can be many eV wide, and another zero could have counted. Its energy hasn't been tested against measurement."], "values": {"unscreened_plasma_energy_of_free_electrons_eV": 2.47, "least_unscreened_plasma_energy_over_polarisations_eV": 1.99, "polarisation_of_plasmon_and_onset": "along c", "lowest_plasmon_eV": 18.03, "interband_onset_eV": null, "reflectance_percent": {"450 nm": 39, "550 nm": 41, "633 nm": 45, "650 nm": 46}, "permittivity_at_633_nm": {"ε1": 4.1, "ε2": 14}, "dip_in_reflectance": {"wavelength_nm": 410, "reflectance_percent": 36}, "interband_ε2": {"0.5 eV": 20, "0.75 eV": 16, "1 eV": 16, "1.25 eV": 17, "1.5 eV": 15, "2 eV": 13, "3 eV": 11, "5 eV": 8.2}, "colour_CIELAB": {"L*": 70, "a*": 3, "b*": 4, "C*": 5}, "sunlight_absorbed_by_an_opaque_piece_percent": 54, "daylight_through_a_10_nm_film_percent": 36, "width_of_hyperbolic_range_eV": 0.0, "absorption_of_a_small_sphere_in_water_um2_per_um3": {"400 to 700 nm": 16, "700 to 1350 nm": 5.3}, "mean_interband_ε2_from_800_to_2500_nm": 16}, "structure": {"cell": {"a": 8.603, "b": 9.635, "c": 4.742}, "sites": [["Sc", "4c", 0, 0.1113, 0.25], ["Sc", "8g", 0.2302, 0.381, 0.25], ["Mo", "4c", 0, 0.6759, 0.25], ["C", "4c", 0, 0.8745, 0.25], ["C", "8g", 0.223, 0.6208, 0.25]], "relaxed_in": "r²SCAN", "starting_structure": "a calculated one from the Alexandria database"}, "ground_state": {"method": "r²SCAN", "program": "dft", "energy_above_hull_meV_per_atom": 50, "magnetic_order": "none"}, "notes_on_the_results": {"notes": ["The free electrons' plasma energy is 2.47 eV (2.0 along a, 2.0 along b and 3.2 along c). The plasmon is given for light polarised along c, where the crystal conducts best. That polarisation's ε₁ first rises through zero at 0.63 eV, but with an ε₂ of 31 that is too damped to count as a plasmon. The lowest zero that is sharp, or has little loss, is the plasmon at 18.03 eV.", "For light polarised along c, the ε₂ of the transitions between bands is already over 1 at 0.3 eV, the lowest energy that is looked at, so no onset is given. A clear window, in which it stays under 1 just above the plasmon, is looked for only where the plasmon lies under 5 eV.", "At 633 nm, by axis, ε is 7.1 + 21i along a, 6.9 + 11i along b and −1.8 + 9.8i along c. Depending on the polarisation, it reflects 51% along a, 38% along b and 46% along c, a contrast of 12 points by the unrounded values.", "The absorption of a small sphere of it in water has no strong, clear peak between 0.5 and 5 eV, but rises to 47 μm² per μm³ by 5 eV. The sphere's plasmon needs ε₁ near −3.5 and a small ε₂.", "From 1.04 eV to 2.31 eV, ε₁ is negative for one polarisation and positive for another, and that is the widest of several such stretches. But to count as hyperbolic it has to be larger in size than ε₂ in both, and no such range is 0.05 eV wide. Within that stretch it comes nearest at 1.40 eV, where ε is 21 + 16i along a, 10 + 12i along b and −8.9 + 17i along c."]}, "run_times": {"this_property": ["r²SCAN single point with independent-particle optics (14 atoms, 300 k-points, 150-point k-mesh for the optics, 161 bands, k·p interpolation between the k-points): 99 s on 4 vCPUs (Intel Xeon)."]}}